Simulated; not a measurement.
{"formula": "Sr2Ga3Ge", "space_group": "Fmmm", "property": "electric field gradients and quadrupole couplings", "method": {"name": "r²SCAN", "program": "dft", "known_error": "In our tests on 74 crystals, 83 quadrupole couplings of various elements lay typically 10% from the measured ones, and within 25% four times in five, though small ones can be far off."}, "notes": ["The gradients are for atoms at rest. Vzz is the tensor's principal value of largest size. A coupling is the size of eQVzz/h, for the isotope's tabulated quadrupole moment Q (Stone, IAEA, INDC(NDS)-0833, 2021). A site's number counts its element's sites in the structure's order."], "caution": "Some of these results are doubtful; see the notes after them.", "structure": {"cell": {"a": 8.566, "b": 9.512, "c": 14.837}, "sites": [["Sr", "8f", 0.25, 0.25, 0.25], ["Sr", "8h", 0, 0.2436, 0], ["Ga", "8i", 0, 0, 0.3346], ["Ga", "16n", 0.2477, 0, 0.4171], ["Ge", "8i", 0, 0, 0.1672]], "relaxed_in": "r²SCAN", "starting_structure": "a calculated one from the Open Quantum Materials Database"}, "values": {"sites": {"Sr1": {"Vzz_1e21_V_per_m2": -0.71, "asymmetry": 0.56, "isotope": "87Sr", "quadrupole_coupling_size_MHz": 5.24, "highest_NQR_line_MHz": 0.852}, "Sr2": {"Vzz_1e21_V_per_m2": 1.05, "asymmetry": 0.99, "isotope": "87Sr", "quadrupole_coupling_size_MHz": 7.75, "highest_NQR_line_MHz": 1.18}, "Ga1": {"Vzz_1e21_V_per_m2": -3.77, "asymmetry": 0.63, "Vzz_axis": "along a", "isotope": "69Ga", "quadrupole_coupling_size_MHz": 15.6, "highest_NQR_line_MHz": 8.29}, "Ga2": {"Vzz_1e21_V_per_m2": -3.65, "asymmetry": 0.29, "Vzz_axis": "at 28° to its shortest bond (to Ga)", "isotope": "69Ga", "quadrupole_coupling_size_MHz": 15.1, "highest_NQR_line_MHz": 7.65}, "Ge": {"Vzz_1e21_V_per_m2": -2.73, "asymmetry": 0.22, "isotope": "73Ge", "quadrupole_coupling_size_MHz": 12.9, "highest_NQR_line_MHz": 2.15}}}, "ground_state": {"method": "r²SCAN", "program": "dft", "energy_above_hull_meV_per_atom": 0, "magnetic_order": "none"}, "notes_on_the_results": {"notes": ["By Löwdin's projections, Ga1's p orbital along the axis of Vzz holds 0.79 electrons, and the two across it 0.77 each on average; Ga2's p orbital along the axis of Vzz holds 0.79 electrons, and the two across it 0.77 each on average. These counts move charge from anions to cations, so they compare only between sites with like neighbours, and to about 0.03 electron. In our tests an imbalance of under 0.2 electron followed the gradient poorly.", "At Sr1, Sr2 and Ge, a coarser mesh of k-points may change the gradient by up to a quarter, or by 0.04 × 10²¹ V/m² where it is small.", "Where the asymmetry is near 1, Vzz's sign and axis say little."]}, "run_times": {"this_property": ["r²SCAN single point with electric field gradients, 2 runs (12 atoms): 11 s (288 k-points) and 19 s (720 k-points) on 16 vCPUs (AMD EPYC).", "r²SCAN single point (12 atoms, 288 k-points): 18 s on 16 vCPUs (AMD EPYC).", "Together these used 13 vCPU-minutes."]}}